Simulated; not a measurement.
{"material": "amorphous Ga₆₁In₁₅Zn₁₃Si₁₁ oxide", "family": "amorphous oxide semiconductors", "design": {"base": "Ga", "second": "In", "second_percent": 15, "third": "Zn", "third_percent": 13, "fourth": "Si", "fourth_percent": 11}, "nominal_atomic_percent": {"Ga": 24.5, "In": 6.02, "O": 59.84, "Si": 4.42, "Zn": 5.22}, "method": "One cell of this glass, which learned potentials quenched from the melt and DFT then relaxed. One cell's values scatter about the glass's. Springs kept the hot anions from pairing. So fast a quench leaves more disorder than a real glass has, and the composition may really crystallise or unmix. VASP then calculated the cells in r²SCAN+rVV10 at one k-point, without spin. A learned potential proposes how the ions follow a strain or a field, and directions in which it slides are pinned. That can leave one cell's modulus a fifth too high. The moduli are Voigt's averages, an upper bound. Neighbours are counted within 1.32 times the cation's usual distance to its three nearest anions, and their means are over the cations. The mean bond length averages each kind of bond's median. The formation energy is from the elements' crystals and molecules, with no correction. The electrons' responses are plain r²SCAN's. The spectrum is of independent electrons on a finer mesh, with the empty bands raised by HSE06's shift. Tauc's line is fitted where α is 30,000 to 200,000 per cm, and no gap is given where it ends well below the cells' lowest transitions. The index is at 633 nm, from ε∞ in a finite field, with that spectrum's dispersion.", "check_against_measurements": {"summary": "Against measurements on dense films and bulk glasses of oxides and oxynitrides, this method's mean error, and its root-mean-square error in a change, were: density 1% low and 5% (45 cases); Young's modulus 18% low and 21% (29 cases); index 1% high and 3% (34 cases); dielectric constant κ 3% low and 37% (76 cases); Tauc gap 13% low and 23% (31 cases, and 1 with no value). Over amorphous materials of all sorts, they were 1% high and 2% for 50 bond lengths, and 1% high and 13% for 53 coordination numbers. No formation energy or thermal conductivity was compared.", "properties": {"density": {"bar": "met", "least_change_taken_as_resolved": "12%"}, "Young's modulus": {"bar": "missed, with an error in a change of 21% (23% among films), against a bar of 11% and 64% for predicting no change", "least_change_taken_as_resolved": "26%"}, "refractive index": {"bar": "missed, with an error in a change of 4.1% among films, against a bar of 3.5% and 19% for predicting no change", "least_change_taken_as_resolved": "7%"}, "dielectric constant κ": {"bar": "missed, with an error in a change of 37% (45% among films), against a bar of 15% and 90% for predicting no change", "least_change_taken_as_resolved": "57%"}, "mean bond length": {"bar": "missed, with an error in a change of 2.7% among films, against a bar of 2% and 22% for predicting no change", "least_change_taken_as_resolved": "4%"}, "mean coordination number": {"bar": "missed, with an error in a change of 13% (15% among films), against a bar of 10% and 69% for predicting no change", "least_change_taken_as_resolved": "17%"}}}, "atoms_in_the_cell": {"Ga": 24, "In": 6, "O": 58, "Si": 4, "Zn": 5}, "density_g_per_cm3": 4.997, "youngs_modulus_gpa": 101.226, "mean_coordination": 4.513, "mean_bond_length_angstrom": 1.912, "formation_energy_ev_per_atom": -2.034, "static_dielectric_constant": 9.729, "refractive_index": 1.85, "bulk_modulus_gpa": 74.274, "shear_modulus_gpa": 39.763, "electronic_dielectric_constant": 3.318, "hse06_gap_between_levels_at_gamma_ev": 3.432, "failures": [], "structure_from_the_learned_potential": {"cubic_cell_side_angstrom": 10.787, "positions_angstrom": {"Ga": [[10.41, 4.049, 7.997], [7.053, 1.63, 9.108], [5.963, 9.644, 10.316], [4.306, 1.52, 10.759], [3.922, 4.098, 5.614], [0.181, 3.947, 2.562], [2.897, 5.698, 0.591], [9.796, 2.306, 10.421], [2.292, 5.104, 8.147], [1.352, 1.258, 1.594], [1.38, 10.398, 6.594], [2.525, 10.374, 3.788], [9.767, 1.178, 7.092], [0.927, 3.079, 5.449], [10.618, 5.438, 10.784], [8.723, 9.615, 8.607], [4.815, 1.166, 5.139], [9.899, 10.032, 2.917], [6.557, 4.369, 4.123], [4.426, 8.535, 2.05], [8.949, 1.879, 3.92], [3.378, 7.825, 9.573], [9.885, 8.614, 6.004], [9.541, 5.351, 5.027]], "In": [[7.403, 6.817, 6.669], [7.157, 3.435, 1.302], [4.493, 9.407, 7.122], [1.086, 10.251, 9.929], [3.68, 3.044, 2.795], [7.432, 10.365, 5.529]], "O": [[7.688, 9.208, 10.126], [5.358, 2.096, 1.439], [10.35, 2.238, 8.617], [2.751, 8.951, 2.648], [8.632, 0.558, 2.619], [0.645, 5.035, 9.205], [1.653, 6.054, 6.709], [1.703, 3.027, 1.921], [10.074, 3.807, 0.821], [0.046, 0.933, 0.312], [2.895, 8.141, 7.628], [7.983, 2.11, 10.661], [3.531, 1.123, 3.669], [10.191, 3.996, 6.152], [5.154, 3.073, 4.501], [8.08, 8.898, 6.975], [4.214, 7.213, 0.724], [2.078, 8.59, 10.59], [5.546, 9.786, 1.312], [10.629, 2.632, 3.842], [4.155, 4.56, 7.449], [1.594, 3.537, 7.39], [9.166, 9.419, 4.513], [2.747, 0.706, 0.481], [5.666, 0.159, 6.599], [4.012, 2.219, 6.679], [10.275, 8.689, 1.761], [2.986, 10.282, 5.607], [2.435, 3.777, 4.605], [8.272, 0.6, 8.231], [8.804, 4.408, 8.9], [9.498, 6.835, 6.144], [0.868, 0.1, 3.012], [8.607, 1.344, 5.648], [1.184, 6.09, 1.11], [10.206, 9.085, 9.535], [3.994, 4.59, 1.447], [3.147, 5.974, 9.549], [10.377, 5.407, 3.434], [6.235, 2.942, 8.166], [4.864, 8.8, 9.128], [3.217, 7.443, 5.08], [0.72, 1.365, 6.171], [4.969, 5.51, 4.881], [6.61, 5.104, 2.458], [9.046, 6.382, 10.596], [6.098, 0.23, 4.101], [2.17, 0.035, 8.254], [1.0, 8.562, 5.828], [3.78, 2.641, 9.302], [7.676, 5.208, 5.31], [5.622, 7.83, 6.026], [5.639, 0.622, 9.794], [10.342, 10.143, 7.124], [5.294, 7.687, 3.397], [6.784, 4.924, 10.605], [7.195, 6.579, 8.637], [7.704, 3.031, 3.309]], "Si": [[4.663, 3.057, 7.974], [2.153, 7.495, 6.301], [4.779, 7.12, 4.795], [7.92, 5.556, 9.618]], "Zn": [[9.188, 8.313, 0.248], [2.219, 1.901, 8.023], [5.577, 5.88, 1.126], [1.304, 8.102, 1.567], [6.478, 0.501, 2.283]]}}, "structure_relaxed_by_dft": {"cubic_cell_side_angstrom": 10.741, "positions_angstrom": {"Ga": [[10.344, 4.042, 7.951], [7.009, 1.64, 9.032], [5.947, 9.621, 10.274], [4.281, 1.511, 10.709], [3.902, 4.11, 5.573], [0.227, 3.974, 2.525], [2.898, 5.647, 0.612], [9.743, 2.255, 10.384], [2.263, 5.103, 8.096], [1.343, 1.244, 1.597], [1.402, 10.356, 6.572], [2.497, 10.318, 3.783], [9.737, 1.182, 7.051], [0.933, 3.069, 5.413], [10.545, 5.402, 10.735], [8.716, 9.574, 8.572], [4.763, 1.147, 5.142], [9.834, 9.967, 2.896], [6.535, 4.36, 4.101], [4.407, 8.53, 2.038], [8.931, 1.876, 3.885], [3.385, 7.757, 9.548], [9.848, 8.577, 5.988], [9.508, 5.337, 5.015]], "In": [[7.374, 6.796, 6.656], [7.146, 3.436, 1.29], [4.483, 9.393, 7.125], [1.098, 10.17, 9.903], [3.681, 3.02, 2.781], [7.378, 10.311, 5.498]], "O": [[7.678, 9.204, 10.104], [5.334, 2.104, 1.425], [10.345, 2.225, 8.593], [2.721, 8.889, 2.648], [8.578, 0.55, 2.583], [0.611, 5.072, 9.138], [1.626, 6.024, 6.628], [1.724, 3.027, 1.85], [10.005, 3.767, 0.819], [0.024, 0.879, 0.332], [2.879, 8.09, 7.59], [7.925, 2.084, 10.612], [3.48, 1.128, 3.651], [10.111, 3.933, 6.11], [5.135, 3.058, 4.492], [8.045, 8.858, 6.951], [4.212, 7.188, 0.721], [2.062, 8.499, 10.564], [5.51, 9.795, 1.304], [10.611, 2.631, 3.788], [4.127, 4.58, 7.405], [1.575, 3.529, 7.342], [9.1, 9.354, 4.491], [2.725, 0.665, 0.47], [5.667, 0.195, 6.617], [3.963, 2.223, 6.656], [10.219, 8.605, 1.765], [3.032, 10.249, 5.595], [2.419, 3.795, 4.55], [8.256, 0.611, 8.195], [8.728, 4.377, 8.846], [9.49, 6.789, 6.177], [0.836, 0.087, 3.02], [8.579, 1.32, 5.603], [1.166, 5.993, 1.145], [10.193, 8.986, 9.489], [4.021, 4.609, 1.522], [3.14, 5.905, 9.523], [10.366, 5.418, 3.435], [6.198, 2.971, 8.111], [4.858, 8.748, 9.096], [3.218, 7.419, 5.03], [0.738, 1.346, 6.127], [4.972, 5.507, 4.837], [6.685, 5.142, 2.451], [8.958, 6.328, 10.576], [6.021, 0.189, 4.082], [2.194, 0.025, 8.236], [1.014, 8.548, 5.747], [3.74, 2.665, 9.275], [7.646, 5.191, 5.307], [5.609, 7.831, 6.001], [5.589, 0.624, 9.704], [10.317, 10.093, 7.118], [5.317, 7.688, 3.367], [6.699, 4.879, 10.542], [7.13, 6.578, 8.619], [7.633, 2.98, 3.292]], "Si": [[4.621, 3.074, 7.938], [2.149, 7.466, 6.245], [4.787, 7.119, 4.76], [7.844, 5.522, 9.575]], "Zn": [[9.132, 8.255, 0.25], [2.178, 1.898, 8.021], [5.586, 5.886, 1.158], [1.287, 8.009, 1.592], [6.476, 0.53, 2.284]]}}, "run_times": ["melt and quench on the learned potential PET-MAD-S 1.6, 6 runs (97 to 100 atoms): 4,622 to 6,123 s each on 4 vCPUs (Intel Xeon).", "r²SCAN+rVV10 relaxation in VASP, 6 runs (97 to 100 atoms): 640 to 5,437 s each on 16 vCPUs (AMD EPYC, Intel Xeon).", "r²SCAN response to a field in VASP, 4 runs (97 to 100 atoms): 1,089 to 3,133 s each on 16 vCPUs (AMD EPYC, Intel Xeon).", "r²SCAN+rVV10 force constants in VASP, 4 runs (97 to 100 atoms): 1,459 to 1,873 s each on 16 vCPUs (Intel Xeon).", "r²SCAN+rVV10 elastic constants in VASP, 6 runs (97 to 100 atoms): 1,995 to 3,539 s each on 16 vCPUs (AMD EPYC).", "HSE06 levels in VASP, 4 runs (97 to 100 atoms): 216 to 340 s each on 16 vCPUs (Intel Xeon).", "r²SCAN optical spectrum in VASP, 4 runs (97 to 100 atoms): 1,115 to 1,347 s each on 16 vCPUs (Intel Xeon)."]}